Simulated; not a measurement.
{"formula": "Ba2CuTeO6", "space_group": "I4/mmm", "property": "magnetic ground state among collinear orders", "method": {"name": "r²SCAN", "program": "dft", "known_error": "On insulators without a U in our tests, it told rightly whether a magnet has a net moment or is an antiferromagnet in 124 of 135, missed measured ordered moments by 0.4 μB on average, and gave an order to 9 of 22 that really have none. Its competing phases and elements may have used any of our builds. Put on one zero, their energies agreed within 0.13 meV per atom in nine of ten, but about one magnetic run in fifty ended in another state."}, "notes": ["The moments are spins alone, and a site's is that within a sphere whose radius is about 0.4 of its atom's shortest bond.", "A label such as O2 counts that element's sites, in the structure's order.", "The values with spin–orbit coupling rest on a further run, with no atom moved and the spins started along c. All the others leave it out."], "caution": "Some of these results are doubtful; see the notes after them.", "values": {"magnetic_order": "antiferromagnetic", "kind_of_order_is_decided_in_this_method": false, "net_moment_μB_per_formula_unit": 0.0, "site_moments_μB": {"Cu": [0.66, -0.66], "O2": [0.03, -0.03]}, "with_spin_orbit": {"sizes_of_spin_moments_μB": {"Cu": 0.66}}, "without_it_on_the_same_k_points": {"sizes_of_spin_moments_μB": {"Cu": 0.66}}, "list_of_orders": [{"order": "the ground state's order (spins opposed in half of the Cu–Cu pairs at 5.71 Å)", "energy_meV_per_magnetic_atom": -6.8}, {"order": "spins opposed in all of the Cu–Cu pairs at 5.71 Å", "energy_meV_per_magnetic_atom": -5.2}, {"order": "parallel spins", "energy_meV_per_magnetic_atom": 0}]}, "structure": {"cell": {"a": 5.588, "c": 8.73}, "sites": [["Ba", "4d", 0, 0.5, 0.25], ["Cu", "2a", 0, 0, 0], ["Te", "2b", 0, 0, 0.5], ["O", "4e", 0, 0, 0.2813], ["O", "8h", 0.2524, 0.2524, 0]], "relaxed_in": "r²SCAN", "starting_structure": "a calculated one from the Open Quantum Materials Database"}, "ground_state": {"method": "r²SCAN", "program": "dft", "energy_above_hull_meV_per_atom": 7}, "notes_on_the_results": {"notes": ["By their coarse meshes of k-points, the list's energies can be several meV off.", "The crystal's relaxation began in space group Fm-3m with 10 atoms in the primitive cell, and didn't keep that symmetry.", "The crystal lies 7 meV per atom above another structure of this formula, one from the Materials Project in space group P-1.", "The magnetic order is undecided, since the states that were compared may fill their orbitals differently. The values are for the one that ends lowest. Spins are opposed in all of the Cu–Cu pairs at 5.59 Å and in half at 5.89 Å. The spins form alternating (1 −1 0) layers, 4.0 Å apart. In the usual cubic axes of the undistorted crystal, they are (100) layers.", "This is the lowest state found from 12 collinear starts. The list's distances and energies, per Cu, are from rougher runs with fewer k-points, on one structure from earlier in the search, far from the final one. With the two compared states relaxed and with the full k-points, this state lies 111 meV per Cu below parallel spins. In the list, the state at 0 is a metal.", "This order ends lower than in the list, after a relaxation that strains the crystal by up to 5.3% and shifts atoms by up to 0.12 Å.", "The starting structure's symmetry leaves electrons in a partly filled degenerate level, so strains that split it were tried too, and led to this state. Parallel spins weren't found with it split alike, so the difference between the two isn't a coupling of spins alone.", "Without a U, the gap in r²SCAN of a compound with moments on an open d shell can be several times too narrow."]}}